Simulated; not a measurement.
{"formula": "MgPdPt2O6", "space_group": "Cmmm", "property": "point defect", "of": {"defect": "interstitial O"}, "method": {"name": "r²SCAN supercell at one k-point, searched from several starting structures in PBEsol, corrected for its size, and set against HSE06's band edges", "program": "VASP 6.6.1, with our DFT code for the band edges and the permittivity, and pydefect 0.10.1 for the correction"}, "notes": ["Charges from +2 to −2 were calculated, in a supercell of 80 atoms whose images lie 9.5 Å apart. There, at one mean-value k-point, away from Γ, VASP relaxed 20 defect structures with PBEsol, and then, with r²SCAN, the best at each charge that the defect held. A relaxation stops, often at its first step in the second functional, once it is predicted to gain under 4 meV more in the first or 8 meV in the second, and that gain is counted. One that runs out of steps may have up to 50 meV left. The size correction (after Kumagai and Oba) uses a static permittivity of 11.5 to 13.6 by axis."], "caution": "Some of these results are doubtful; see the notes after them.", "structure": {"cell": {"a": 7.079, "b": 9.92, "c": 3.17}, "sites": [["Mg", "2a", 0, 0, 0], ["Pd", "2b", 0.5, 0, 0], ["Pt", "4f", 0.25, 0.25, 0.5], ["O", "4j", 0, 0.1482, 0.5], ["O", "8p", 0.2125, 0.3723, 0]], "relaxed_in": "r²SCAN", "starting_structure": "a calculated one from the Open Quantum Materials Database"}, "values": {"host_band_gap_eV": 2.17, "stable_charges": [1, 0], "transition_levels": [{"charges": "+1/0", "above_valence_band_eV": 0.45, "below_conduction_band_eV": 1.72}], "formation_energy_with_fermi_level_at_valence_band_top_eV": {"+1": 2.47, "0": 2.91, "-1": 6.03, "-2": 7.88}, "formation_energy_with_fermi_level_in_mid_gap_eV": 2.91, "growth_for_these_energies": {"chemical_potentials_from_elements_at_0_K_eV": {"O": -1.08}, "in_equilibrium_with": ["solid PdO from the Materials Project", "solid PdPt₃ from Alexandria", "solid Mg₆PtO₈ from our own calculations"]}, "unpaired_electrons": {"+1": 1, "0": 0}, "capture_of_a_carrier": {"charge_before": 1, "captures": "electron", "zero_phonon_line_eV": 1.72, "relaxation_energy_eV": 0.83, "mean_phonon_energy_meV": null, "huang_rhys_factor": null, "classical_barrier_to_nonradiative_capture_eV": null, "emission_peak_if_radiative_eV": 0.9, "emission_width_at_300_K_eV": 0.49}}, "ground_state": {"method": "r²SCAN", "program": "our DFT code", "energy_above_hull_meV_per_atom": 0, "magnetic_order": "none"}, "notes_on_the_results": {"notes": ["Aligned by the mean electrostatic potential, HSE06's valence-band top lies 0.78 eV below r²SCAN's, and its conduction-band bottom 0.45 eV above r²SCAN's, whose gap is 0.94 eV with the supercell's settings. These values leave out spin–orbit coupling, which hardly changes the ground state's gap. Unless it is said below, a deep level stays put while those edges move, so its depth changes by that edge's shift.", "No negative state was found to be stable in the gap (though the crossing (0/−2) lies only 0.32 eV inside the conduction band).", "At a charge of 0, it has 1 O at 1.44 Å. At a charge of +1, with one unpaired electron and 86% of the atoms' spin on one O and four Pd, it has 2 Pd at 1.89 Å.", "At a charge of −2 it or the atoms near it can rearrange, but the best such structure that was found misses being stable by 0.63 eV where it comes nearest: it has 2 Mg at 2.04 Å and 6 O at 2.18 to 2.32 Å.", "By these energies the crystal can't form from O₂ at 1000 K and 1 bar (−1.10 eV for O), so the growth that needs the least of that gas is taken, whether or not it is the best. From its element at 0 K, whatever else that would form, it costs 1.08 eV less.", "At a charge of +1 the defect can capture an electron from the conduction-band bottom, which frees 1.72 eV. The atoms then rearrange, by 22.1 amu^½ Å in mass-weighted distance, and give 0.83 eV to phonons, so the emission peaks at 0.90 eV. Of that relaxation, 0.05 eV is the correction for the cell's size, mostly for the ions' polarisation beyond it. The motion and its forces are only those within the cell. An atom moves by 1.5 Å or more, so that distance is too long if a like site lies nearer. By the forces that set off that motion, the phonons' mean energy is 10 meV, and so the Huang–Rhys factor is 81. That makes the band 0.22 eV wide at half its height in the cold, and 0.49 eV at 300 K. The two states' parabolas cross 0.24 eV up, which is the classical barrier to capture without light. Any error in HSE06's gap passes into these energies. One pair of parabolas doesn't describe so long a move, so the phonons' energy, the Huang–Rhys factor and the barrier can't be trusted. In our tests in GaN, this method's emission peaks were 0.15 to 0.9 eV too low.", "With the Fermi level at the valence-band top, the formation energy is 3.78 eV at a charge of +2. By these runs that charge is never stable, and in a larger cell the defect may not keep it.", "The level (+1/0) lies inside r²SCAN's own valence band, and would leave the gap if it moved with that edge to HSE06's. Each charge's spin was chosen at a k-point that splits degenerate levels, and in PBEsol unless another came close there, so a higher one may be the true one. Only its likeliest places were calculated, so a lower one may have been missed. Only the nearest neighbours are listed, so longer bonds may be left out.", "The remaining notes are on the crystal's structure and ground state.", "In our tests on compounds of Rh, Ir, Pd, Pt or Au with oxygen or a halogen, so narrow a gap in r²SCAN was typically 45 to 65% narrower than HSE06's, which may itself be too wide."], "on_the_method": {"known_error": "This sort of defect wasn't checked systematically, but donors' levels deeper than 0.1 eV were 0.4 eV from measured ones on average, and anion vacancies' 0.6 eV; formation energies were 0.5 eV off for Schottky and Frenkel pairs, nearly all in halides, and a like calculation of neutral oxygen vacancies was 0.8 eV off."}}, "run_times": {"this_property": ["Our DFT code, r²SCAN single point (10 atoms, 105 k-points): 7 s on 4 vCPUs (AMD EPYC).", "Our DFT code, HSE06 single point with band energies (10 atoms, 150 k-points, bands at 5 k-points): 94 s on 16 vCPUs (AMD EPYC).", "Our DFT code, r²SCAN single point with band energies (10 atoms, 150 k-points, bands at 4 k-points): 8 s on 4 vCPUs (AMD EPYC).", "Our DFT code, r²SCAN DFPT Γ-point phonons, permittivity and Born charges with their ground state (10 atoms, 240 k-points, further k-points of its own for the field's response): 43 s on 16 vCPUs (AMD EPYC).", "pydefect, finite-size charge corrections, 19 runs: 2 to 3 s each on 4 vCPUs (Intel Xeon), summing to 40 s.", "Its runs, timed or not, include those on the perfect crystal, and any on an element, but not those behind its hull of competing phases."]}}